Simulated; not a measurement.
{"formula": "Mg2SiO4", "space_group": "Fd-3m", "property": "point defect", "of": {"defect": "interstitial Si"}, "method": {"name": "HSE06 supercell at one k-point, with the atoms held where r²SCAN left them after a search in PBEsol, and corrected for its size", "program": "VASP 6.6.1, with our DFT code for the band gap and the permittivities, and pydefect 0.10.1 for the correction", "known_error": "This sort of defect wasn't checked systematically, but donors' levels deeper than 0.1 eV were 0.3 eV from measured ones on average, and anion vacancies' 0.5 eV."}, "notes": ["Each charge's spin was chosen at a k-point that splits degenerate levels, and in PBEsol unless another came close there, so a higher one may be the true one. Only its likeliest places were calculated, so a lower one may have been missed. Only the nearest neighbours are listed, so longer bonds may be left out.", "The remaining notes are on the crystal's structure and ground state.", "A real form can lie above another if it is made at high pressure or temperature. DFT can also misrank two forms, as r²SCAN puts rutile above anatase, and hcp Co above bcc.", "The gap in r²SCAN is typically 20 to 30% too narrow, by our tests."], "caution": "Some of these results are doubtful; see the notes after them.", "structure": {"origin_choice": 2, "cell": {"a": 8.061}, "sites": [["Mg", "16c", 0, 0, 0], ["Si", "8b", 0.375, 0.375, 0.375], ["O", "32e", 0.2558, 0.2558, 0.2558]], "relaxed_in": "r²SCAN", "starting_structure": "a calculated one from the Materials Project"}, "values": {"host_band_gap_eV": 6.98, "stable_charges": [4, 2, 1, 0], "further_charges_may_be_stable": true, "transition_levels": [{"charges": "+4/+2", "above_valence_band_eV": 3.08, "below_conduction_band_eV": 3.9}, {"charges": "+2/+1", "above_valence_band_eV": 4.27, "below_conduction_band_eV": 2.71}, {"charges": "+1/0", "above_valence_band_eV": 5.0, "below_conduction_band_eV": 1.98}]}, "ground_state": {"method": "r²SCAN", "program": "our DFT code", "energy_above_hull_meV_per_atom": 55, "magnetic_order": "none"}, "notes_on_the_results": {"notes": ["Charges from +4 to 0 were calculated, in a supercell of 84 atoms whose images lie 9.9 Å apart. There, at one mean-value k-point, away from Γ, VASP relaxed 19 defect structures with PBEsol, and then, with r²SCAN, the best at each charge that the defect held. A relaxation stops, often at its first step in the second functional, once it is predicted to gain under 4 meV more in the first or 8 meV in the second, and that gain is counted. One that runs out of steps may have up to 50 meV left. The size correction (after Kumagai and Oba) uses a static permittivity of 7.5.", "VASP then ran HSE06 on five of the defect's structures and on the perfect cell, with the atoms held. Those are the states that were stable in r²SCAN or might become so, and the hybrid hasn't tested any other charge. The valence-band top is the perfect cell's highest level, moved by r²SCAN's step from its k-point to the true top, and the gap of 7.0 eV is HSE06's by our DFT code.", "As the Fermi level rises through the gap, the defect's charge goes from +4 to +2, then +1, then 0. (+4/+2) lies 3.08 eV above the valence-band top and 3.90 eV below the conduction-band bottom. It takes more than one electron at once (negative U), and there the charge +3 lies 1.19 eV higher. (+2/+1) lies 4.27 eV above the valence-band top and 2.71 eV below the conduction-band bottom. (+1/0) lies 5.00 eV above the valence-band top and 1.98 eV below the conduction-band bottom. No negative state was found to be stable in the gap.", "Counting from the valence-band top, the study from r²SCAN's energies, in the same gap, has (+4/+2) at 3.02 eV; (+2/+1) at 4.25 eV; (+1/0) at 5.07 eV.", "At a charge of +2, it has 3 O at 1.58 to 1.75 Å, and one O atom has moved 0.9 Å off its site. At a charge of +1, with one unpaired electron and 43% of the atoms' spin on one Si, it has 4 O at 1.67 to 1.88 Å, and one Si atom has moved 0.9 Å away from it. At a charge of 0, it has 2 O at 1.64 Å, and 2 O atoms have moved 0.8 Å off their sites. At a charge of +4, it has 5 O at 1.59 to 1.84 Å, and one Si atom has moved 1.3 Å away from it.", "At a charge of +2, HSE06 leaves a force of 0.8 eV/Å, net of any in the perfect cell, on an atom, so that state might gain up to some tenths of an eV by relaxing.", "No run was made at a negative charge, since the search stops where PBEsol shows no level of the defect's own for more electrons, so such a state isn't ruled out.", "HSE06 often makes so wide a gap too narrow, by a few tenths of an eV or, in the widest, by over 2 eV, so levels may lie further from one edge or both than is given, and one just inside the true gap may be missed.", "The remaining notes are on the crystal's structure and ground state.", "The crystal lies 55 meV per atom above another structure of this formula, a measured one (COD 9014297) in space group Pnma."]}, "run_times": {"this_property": ["Our DFT code, r²SCAN single point (14 atoms, 4×4×4 k-mesh): 2 s on 4 vCPUs (AMD EPYC 9R45).", "Our DFT code, HSE06 single point with band energies (14 atoms, 4×4×4 k-mesh, bands at 1 k-point): 18 s on 16 vCPUs (AMD EPYC).", "Our DFT code, r²SCAN single point with band energies (14 atoms, 5×5×5 k-mesh, bands at 4 k-points): 6 s on 4 vCPUs (AMD EPYC).", "Our DFT code, r²SCAN DFPT Γ-point phonons, permittivity and Born charges with their ground state (14 atoms, 4×4×4 k-mesh, further k-points of its own for the field's response): 22 s on 4 vCPUs (AMD EPYC 9R45).", "pydefect, finite-size charge corrections, 22 runs: 2 to 3 s each on 4 vCPUs (AMD EPYC), summing to 49 s.", "Its runs, timed or not, include those on the perfect crystal, and the semilocal search for the defect's structures."]}}